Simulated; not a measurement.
{"formula": "AgTa3O8", "space_group": "P2_1/c", "property": "refractive index and optical absorption", "method": {"name": "r²SCAN by independent particles, moved to HSE06's gap, without excitons, local fields, phonons or spin–orbit coupling", "program": "dft", "known_error": "In our tests on 54 crystals with direct gaps over 1.2 eV, it missed the refractive index measured below the gap by 3% on average, while Abbe numbers were about a quarter too high, and absorption near the edge was often only half the measured."}, "notes": ["The onsets share the error of HSE06's gap. In our tests on 25 oxides of early transition metals to which it gave 2 to 4 eV, HSE06 missed the measured gap, mostly an edge of absorption, by 0.4 eV on average, and was usually too wide.", "Coordinates of k are in the reciprocal axes of the conventional cell.", "The remaining notes are on the crystal's structure and ground state.", "r²SCAN puts Cu's and Ag's filled d levels too high, so such a compound's gap is typically 0.8 to 1.5 eV too narrow, and can close."], "caution": "Some of these results are doubtful; see the notes after them.", "values": {"refractive_index_at_long_wavelengths": 2.17, "electronic_permittivity": 4.72, "refractive_index_at_589_nm": 2.24, "refractive_index_at_589_nm_by_polarisation": {"at 39° from a": 2.19, "along b": 2.25, "at 22° from c": 2.28}, "birefringence_at_long_wavelengths": 0.073, "birefringence_at_589_nm": 0.085, "abbe_number": 25, "onset_of_direct_absorption_at_1_per_μm_eV": 3.9, "onset_above_band_gap_eV": 0.12, "onset_of_direct_absorption_at_10_per_μm_eV": 4.03, "direct_absorption_at_589_nm_per_μm": 0, "efficiency_of_an_ideal_solar_cell_0.5_μm_thick_by_direct_absorption_percent": 0.1}, "structure": {"cell": {"a": 7.689, "b": 5.195, "c": 15.689, "beta": 107.27}, "sites": [["Ag", "4e", 0.2252, 0.2387, 0.0762], ["Ta", "4e", 0.0031, 0.7325, 0.1656], ["Ta", "4e", 0.2603, 0.736, 0.4174], ["Ta", "4e", 0.4937, 0.7393, 0.1666], ["O", "4e", 0.0264, 0.5401, 0.4022], ["O", "4e", 0.0768, 0.5955, 0.7818], ["O", "4e", 0.1445, 0.0411, 0.4415], ["O", "4e", 0.2299, 0.642, 0.1571], ["O", "4e", 0.2867, 0.0896, 0.8437], ["O", "4e", 0.3697, 0.6437, 0.5355], ["O", "4e", 0.435, 0.0603, 0.2235], ["O", "4e", 0.4508, 0.5781, 0.8901]], "relaxed_in": "r²SCAN", "starting_structure": "a calculated one from the Alexandria database"}, "ground_state": {"method": "r²SCAN", "program": "dft", "energy_above_hull_meV_per_atom": 14, "magnetic_order": "none"}, "notes_on_the_results": {"notes": ["Every transition is moved up by 1.17 eV, which makes the least direct gap 3.88 eV, as in HSE06. The band gap in HSE06 is 3.78 eV, and without phonons nothing is absorbed between the two.", "The transition across r²SCAN's least direct gap, at a point near k = (0.33, 0.2, −0.33), is weak: its Kane energy 2|p|²/m is 0.04 eV, as a mean over polarisations. The first transition at that point whose mean Kane energy is 1 eV or more lies 2.24 eV higher.", "The polarisations' onsets lie close together: their spread, from where one reaches 1 per μm to where all do, is 0.05 eV.", "Up to 11 eV, the mean ε₂, smoothed by 0.1 eV, has peaks of 1.5 at 4.2 eV and 6.3 at 7.1 eV.", "Spin–orbit coupling, which is left out, narrows the least direct gap by 0.09 eV, and may move the onsets by as much."]}, "run_times": {"this_property": ["HSE06 single point with band energies (48 atoms, 18 k-points, bands at 10 k-points): 2.3 min on 32 vCPUs (Intel Xeon).", "r²SCAN single point with independent-particle optics (48 atoms, 36 k-points, 18-point k-mesh for the optics, 405 bands, k·p interpolation between the k-points): 94 s on 16 vCPUs (Intel Xeon).", "r²SCAN single point with independent-particle optics (48 atoms, 36 k-points, 1 k-point for the optics, 132 empty bands): 58 s on 16 vCPUs (Intel Xeon).", "Together these used 1.9 vCPU-hours."]}}